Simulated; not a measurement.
{"film": "amorphous Al₃O₃N", "guest": "Mo", "charge": "0", "method": "Plane-wave PAW DFT in our DFT code, at Γ, in fixed periodic cells with one added atom of the guest. Many starts were proposed by a learned potential, and r²SCAN found every structure here, with a cutoff of 330 eV, coarse grids and a held total spin. Energies are single points at those structures, with a free spin and the program's search for lower electronic states, in r²SCAN, r²SCAN+rVV10 and PBEsol at 570 eV, and in HSE06 and DD-PBE0 at 510 eV. (The cutoffs are smooth, and the program's warnings quote their upper ends, 10% higher.) Another method may prefer another site, spin or path than r²SCAN's. DD-PBE0 is PBE0 with 1/ε∞ of exact exchange, here 0.31. A full shell with a wide gap was tested for a magnetic state only in r²SCAN. There is no spin–orbit coupling, and no thermal or zero-point term. A cell's highest filled and lowest empty Kohn–Sham levels are given where they lie at the guest, shifted for its images, which can put them outside the gap.", "cells": "The film is modelled by 6 periodic cells, with no surface, which were chosen from 12 for a low energy and a wide gap. First the learned potential PET-MAD-S 1.6 quenched them from the melt at a median rate of about 60 K/ps, with springs to keep hot anions from pairing. r²SCAN, in an earlier build of our DFT code, then aged each by keeping whichever of over 100 local disturbances lowered it, and r²SCAN+rVV10 relaxed it to zero stress. This record uses 2 of them.", "check_against_measurements": "This film and charge haven't been checked. In the method's main check, which it missed, singly charged ions' barriers in SiO₂ and As₂Se₃ were about a quarter too low. Six looser comparisons were from 56% too low to 31% too high, and four disputed or doubtful measurements were missed by factors of 2 to 9.", "known_errors": "Cells' barriers scatter by a median 21% of their mean. A missed chain leaves a barrier too high, and a missed site too low. Searched twice as hard from another seed, 11 barriers under 2.8 eV moved by a mean of 7% (37% at worst). Higher ones are usually too high: 11 moved by a mean of 12% (39% at worst), mostly downwards. The RPA, at r²SCAN's structures, differed from 113 full shells' barriers by a mean of 4%, and VASP's r²SCAN from 14 barriers by 1%. In cells four times as large, 9 barriers at charge +1 moved by a mean of 1.4%, and 3 other saddles weren't found again. Real films have rarer and deeper traps, and other defects, than a few small cells do.", "film_alone": {"atoms_in_a_cell": {"Al": 48, "N": 16, "O": 48}, "density_g_per_cm3": 3.19, "r²SCAN_permittivity_at_Γ_as_a_median_of_three_cells": {"static": 8.93, "optical": 3.19}, "gap_at_Γ_eV": {"r²SCAN": 3.8, "r²SCAN+rVV10": 3.74, "PBEsol": 3.14, "HSE06": 4.7, "DD-PBE0": 5.99}}, "definitions": "A cell's barrier is the highest top on the lowest chain of hops found that takes the guest from its lowest site to a site at least 10 Å away, and counts from the lowest site. The search, in r²SCAN, pulled the guest from the low sites in many directions, ran elastic bands between some of them, converged the saddles that mattered, and relaxed to both sides of each. The other methods were run only at the first site and r²SCAN's one or two highest tops, so they can miss their own highest. It's that atom's own barrier, with no field and no other defect. The charge is the whole cell's, and the barrier has no correction for its images. The film's strain energy is that of its atoms as they stand, with the guest taken away, over the untouched film. Its lasting change compares the last site with the first, each emptied and relaxed. Two of the film's atoms count as bonded up to 0.33 Å over their covalent radii's sum, unless both are Si, Ge, B or P and they share two or more N, O or C neighbours. A bond is listed as broken or made only if their distance also changes by over 0.5 Å, and a metal's contacts with metals, Si or Ge aren't listed.", "this_charge's_mean_energy_over_the_stablest_at_mid-gap_eV": {"r²SCAN": 0.99, "HSE06": 1.55}, "mean_barrier_eV": {"r²SCAN": 3.57, "r²SCAN+rVV10": 3.59, "PBEsol": 3.27, "HSE06": 3.45, "DD-PBE0": 3.47}, "methods_spread_percent_of_r²SCAN's": 9, "methods_agree_on_the_cells'_order": true, "rates": {"about": "log₁₀ of the rate a second of such a move, from each method's mean barrier, with an assumed prefactor of 10¹³ a second, no field, and the film and the charge unchanged. An error of 0.2 eV is 1.5 powers of ten at 400 °C.", "100 °C": {"r²SCAN": -35.2, "r²SCAN+rVV10": -35.5, "PBEsol": -31.2, "HSE06": -33.6, "DD-PBE0": -33.9, "r²SCAN's_slowest_and_fastest_cells": [-43.6, -26.9]}, "400 °C": {"r²SCAN": -13.7, "r²SCAN+rVV10": -13.9, "PBEsol": -11.5, "HSE06": -12.8, "DD-PBE0": -13.0, "r²SCAN's_slowest_and_fastest_cells": [-18.4, -9.1]}}, "by_cell": {"cell 1": {"search": "12 paths that a learned potential proposed, 288 pulls and 10 bands met 149 sites and 36 converged saddles, in 10,711 force calls, of which the last 4,926 gained little or nothing.", "barrier_eV": {"r²SCAN": 4.19, "r²SCAN+rVV10": 4.24, "PBEsol": 3.86, "HSE06": 3.94, "DD-PBE0": 3.95, "r²SCAN in VASP 6.6.1": 4.15}, "r²SCAN": {"lowest_site": {"film's_bonds_changed": {"broken": {"Al–O": 7, "Al–N": 5}, "made": {"Al–O": 10, "Al–N": 1}}, "neighbours_Å": "N 2.17, O 2.24, N 2.27, O 2.42, Al 2.59, O 2.62, Al 2.62", "guest's_Bader_charge_e": 0.15, "cell's_moment_μB": 2.0, "guest's_Hirshfeld_moment_μB": 1.58, "highest_filled_level": {"over_the_film's_valence_edge_eV": 1.92, "share_on_the_guest": 0.58}, "lowest_empty_level": {"over_the_film's_valence_edge_eV": 3.35, "share_on_the_guest": 0.55}, "film's_strain_energy_eV": 6.4, "atoms_within_3.6_Å_of_the_guest_xyz": "N -1.52 1.49 0.44; O 0.71 0.12 2.12; N 1.95 -0.45 -1.07; O 1.09 2.12 -0.46; Al 0.56 -2.09 1.42; O -0.42 0.20 -2.58; Al -1.87 -1.83 -0.15; Al -0.68 2.78 -0.56; Al 2.57 1.21 -0.78; Al 1.27 -0.54 -2.73; Al -1.70 1.78 2.24; O 2.44 -1.90 1.34; Al 2.25 0.99 2.37; Al 3.10 -1.60 -0.27; O 3.33 1.03 0.83"}, "highest_top": {"distance_from_the_lowest_site_Å": 4.4, "film's_bonds_changed_since_then": {"broken": {"Al–O": 13, "Al–N": 1}, "made": {"Al–O": 9, "Al–N": 5}}, "neighbours_Å": "O 2.11, O 2.16, Al 2.44, Al 2.47, O 2.54, N 2.68", "guest's_Bader_charge_e": 0.2, "cell's_moment_μB": 4.0, "guest's_Hirshfeld_moment_μB": 3.03, "highest_filled_level": {"over_the_film's_valence_edge_eV": 2.93, "share_on_the_guest": 0.68}, "film's_strain_energy_eV": 3.53, "atoms_within_3.6_Å_of_the_guest_xyz": "O -0.30 -2.05 0.40; O -1.27 1.73 -0.23; Al 0.26 0.17 -2.42; Al -0.73 1.86 1.46; O 2.48 -0.36 0.37; Al -1.40 -1.48 1.64; N -1.38 0.31 2.28; O 1.13 2.25 1.29; O 1.77 1.14 -1.94; Al 2.64 1.25 1.20; O 1.08 -1.48 -2.70; O -1.33 -0.64 -2.98; Al -1.43 2.52 -1.81; Al 3.20 0.53 -1.18"}, "hops": [{"top_eV": 1.12, "neighbours_at_the_top_Å": "N 2.19, O 2.20, N 2.25, O 2.41, Al 2.62, O 2.62, Al 2.65", "next_site_eV": 0.52, "neighbours_there_Å": "N 2.17, O 2.20, N 2.26, O 2.41, O 2.58, Al 2.59, Al 2.67", "guest_moves_Å": 0.1, "film's_largest_move_Å": 1.5, "lesser_sites_passed": 2}, {"top_eV": 3.96, "neighbours_at_the_top_Å": "O 2.25, N 2.29, O 2.49, Al 2.50, Al 2.53, Al 2.65, Al 2.72, O 2.77, N 2.80", "next_site_eV": 2.69, "neighbours_there_Å": "O 2.13, O 2.19, N 2.31, O 2.37, Al 2.44, Al 2.56", "guest_moves_Å": 3.5, "film's_largest_move_Å": 2.1, "lesser_sites_passed": 1}, {"top_eV": 4.19, "neighbours_at_the_top_Å": "O 2.11, O 2.16, Al 2.44, Al 2.47, O 2.54, N 2.68", "next_site_eV": 2.4, "neighbours_there_Å": "O 2.07, O 2.22, O 2.26, N 2.38, Al 2.41, Al 2.53", "guest_moves_Å": 2.4, "film's_largest_move_Å": 1.2, "lesser_sites_passed": 1}, {"top_eV": 3.55, "neighbours_at_the_top_Å": "O 1.92, O 1.98, Al 2.48, Al 2.59, O 2.67, O 2.77", "next_site_eV": 2.12, "neighbours_there_Å": "O 2.06, O 2.10, O 2.15, O 2.38, Al 2.51, Al 2.68, N 2.78", "guest_moves_Å": 1.7, "film's_largest_move_Å": 1.4}, {"top_eV": 3.64, "neighbours_at_the_top_Å": "N 2.00, O 2.06, O 2.11, Al 2.45, Al 2.76, O 2.79", "next_site_eV": 1.44, "neighbours_there_Å": "O 2.00, N 2.08, O 2.45, Al 2.51, O 2.58", "guest_moves_Å": 2.8, "film's_largest_move_Å": 1.7, "lesser_sites_passed": 3}, {"top_eV": 3.07, "neighbours_at_the_top_Å": "N 2.09, N 2.13, O 2.36, Al 2.40", "next_site_eV": 2.96, "neighbours_there_Å": "N 2.09, N 2.20, O 2.23, Al 2.35, N 2.69, Al 2.97", "guest_moves_Å": 3.1, "film's_largest_move_Å": 1.2, "lesser_sites_passed": 3}], "film's_bonds_changed_at_the_end": {"broken": {"Al–O": 10, "Al–N": 3}, "made": {"Al–O": 8, "Al–N": 5}}, "lasting_change_in_the_film_eV": -1.53}}, "cell 2": {"search": "11 paths that a learned potential proposed, 427 pulls and 21 bands met 205 sites and 49 converged saddles, in 17,653 force calls, of which the last 5,309 gained little or nothing.", "barrier_eV": {"r²SCAN": 2.95, "r²SCAN+rVV10": 2.94, "PBEsol": 2.69, "HSE06": 2.96, "DD-PBE0": 2.99}, "r²SCAN": {"lowest_site": {"film's_bonds_changed": {"broken": {"Al–O": 5, "Al–N": 1}, "made": {"Al–O": 5}}, "neighbours_Å": "O 2.17, N 2.22, Al 2.60, N 2.76", "guest's_Bader_charge_e": 0.14, "cell's_moment_μB": 4.0, "guest's_Hirshfeld_moment_μB": 3.12, "highest_filled_level": {"over_the_film's_valence_edge_eV": 2.29, "share_on_the_guest": 0.69}, "film's_strain_energy_eV": 2.83, "atoms_within_3.6_Å_of_the_guest_xyz": "O -1.97 -0.15 0.89; N 1.23 -1.32 -1.30; Al 1.32 -0.84 2.07; Al 0.89 0.03 -2.55; N 0.43 1.78 -2.06; Al -0.03 -2.64 -0.99; O 1.38 2.44 0.37; Al -2.68 -1.45 -0.16; O -1.66 -2.05 -1.62; Al -1.62 -0.31 2.64; Al -1.13 2.71 -1.65; O -0.01 -0.57 3.38; Al 2.52 1.79 1.52; Al 1.94 2.61 -1.30; N 3.07 0.03 1.72; O -1.02 2.79 1.90; O -0.80 -3.42 0.47"}, "highest_top": {"distance_from_the_lowest_site_Å": 8.9, "film's_bonds_changed_since_then": {"broken": {"Al–O": 10, "Al–N": 1}, "made": {"Al–O": 12, "Al–N": 1}}, "neighbours_Å": "O 2.19, O 2.21, O 2.33, Al 2.48, O 2.63, O 2.74", "guest's_Bader_charge_e": 0.18, "cell's_moment_μB": 4.0, "guest's_Hirshfeld_moment_μB": 3.06, "highest_filled_level": {"over_the_film's_valence_edge_eV": 2.94, "share_on_the_guest": 0.63}, "film's_strain_energy_eV": 4.25, "atoms_within_3.6_Å_of_the_guest_xyz": "O -0.62 -2.07 0.37; O 1.36 1.41 1.01; O -1.70 0.19 1.58; Al 1.73 -1.72 -0.41; Al -2.19 -1.36 0.50; O -2.27 -0.61 -1.16; O 1.63 1.77 -1.30; Al 0.43 2.74 -0.39; O -1.05 2.53 0.79; Al 2.69 0.97 -0.16; Al -0.90 1.66 2.42; N 3.35 -0.81 0.04; N 1.45 -2.18 -2.30; Al 1.91 1.40 2.69"}, "hops": [{"top_eV": 1.16, "neighbours_at_the_top_Å": "O 2.21, N 2.26, N 2.47, Al 2.67, Al 2.69", "next_site_eV": 0.43, "neighbours_there_Å": "O 2.14, O 2.20, O 2.32, N 2.34, Al 2.56, Al 2.73", "guest_moves_Å": 1.8, "film's_largest_move_Å": 1.5, "lesser_sites_passed": 6}, {"top_eV": 2.44, "top_is": "the highest point of a pull or a band, as no saddle converged", "neighbours_at_the_top_Å": "O 2.07, O 2.09, N 2.11, O 2.59, Al 2.65, Al 2.67, Al 2.84", "next_site_eV": 1.64, "neighbours_there_Å": "O 2.07, O 2.10, O 2.12, O 2.32, Al 2.43, O 2.63, O 2.69", "guest_moves_Å": 2.6, "film's_largest_move_Å": 1.5, "lesser_sites_passed": 4}, {"top_eV": 2.48, "neighbours_at_the_top_Å": "O 2.13, O 2.14, O 2.29, O 2.39, O 2.48", "next_site_eV": 1.35, "neighbours_there_Å": "O 2.24, N 2.28, O 2.38, Al 2.58, Al 2.66, Al 2.94, Al 3.00", "guest_moves_Å": 4.7, "film's_largest_move_Å": 1.8, "lesser_sites_passed": 5}, {"top_eV": 2.09, "neighbours_at_the_top_Å": "O 2.18, O 2.33, O 2.44, Al 2.69, N 2.72, Al 2.75", "next_site_eV": 1.53, "neighbours_there_Å": "O 2.15, O 2.44, Al 2.48, O 2.55, O 2.64, N 2.65, Al 2.71", "guest_moves_Å": 1.4, "film's_largest_move_Å": 0.9, "lesser_sites_passed": 2}, {"top_eV": 2.81, "neighbours_at_the_top_Å": "O 2.20, Al 2.45, N 2.48, O 2.54, Al 2.56, O 2.63, O 2.68, Al 2.88", "next_site_eV": 2.21, "neighbours_there_Å": "N 2.11, O 2.13, O 2.18, Al 2.49", "guest_moves_Å": 1.7, "film's_largest_move_Å": 0.8}, {"top_eV": 2.95, "neighbours_at_the_top_Å": "O 2.19, O 2.21, O 2.33, Al 2.48, O 2.63, O 2.74", "next_site_eV": 1.41, "neighbours_there_Å": "O 2.16, O 2.21, N 2.30, Al 2.70, Al 2.70", "guest_moves_Å": 3.6, "film's_largest_move_Å": 1.1, "lesser_sites_passed": 3}], "film's_bonds_changed_at_the_end": {"broken": {"Al–O": 8, "Al–N": 1}, "made": {"Al–O": 11, "Al–N": 1}}, "lasting_change_in_the_film_eV": -0.19}}}, "doubts": ["Some of these results are doubtful; see the notes after them."], "notes_on_the_results": {"doubts": ["At the highest top in cell 1, the state in r²SCAN, r²SCAN+rVV10, HSE06 and DD-PBE0 has a moment of about 4 μB, but the structure was found with 2."]}, "run_times": ["further relaxations at one charge, in r²SCAN at the searches' cutoff, in our DFT code, 2 runs (113 atoms): 986 to 1,263 s each on 16 vCPUs (AMD EPYC, Intel Xeon).", "a stretch of the search for hops, in r²SCAN at the searches' cutoff, in our DFT code, 4 runs (113 atoms): 760 to 2,170 s each on one H100.", "searches for saddles and their ends with a learned potential, and not DFT, 4 runs (113 atoms): 694 to 978 s each on one shared H100.", "saddles from proposed paths, in r²SCAN at the searches' cutoff, in our DFT code, 2 runs (113 atoms): 471 to 500 s each on one H100.", "single points in r²SCAN, with the search for lower states, in our DFT code, 8 runs (112 to 113 atoms): 76 to 779 s each on 8 vCPUs (AMD EPYC, AMD EPYC 9755, Intel Xeon).", "single points in r²SCAN, then r²SCAN+rVV10, then PBEsol, with the search for lower states, in our DFT code, 5 runs (113 atoms): 199 to 451 s each on 8 vCPUs (AMD EPYC, Intel Xeon).", "single points in HSE06, then DD-PBE0, with the search for lower states, in our DFT code, 5 runs (113 atoms): 26 to 34 s each on one H100.", "relaxations of the film with the guest taken out, in r²SCAN at the searches' cutoff, in our DFT code, 2 runs (112 atoms): 141 to 182 s each on 4 vCPUs (AMD EPYC 9755)."]}